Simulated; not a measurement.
{"formula": "SnSb3(PO4)4", "space_group": "Pm", "property": "magnetic ground state among collinear orders", "method": {"name": "r²SCAN", "program": "dft", "known_error": "On insulators without a U in our tests, it told rightly whether a magnet has a net moment or is an antiferromagnet in 124 of 135, missed measured ordered moments by 0.4 μB on average, and gave an order to 9 of 22 that really have none. Its competing phases and elements may have used any of our builds. Put on one zero, their energies agreed within 0.13 meV per atom in nine of ten, but about one magnetic run in fifty ended in another state."}, "notes": ["The moments are spins alone, and a site's is that within a sphere whose radius is about 0.4 of its atom's shortest bond.", "A label such as O1 counts that element's sites, in the structure's order.", "The values leave out spin–orbit coupling."], "caution": "Some of these results are doubtful; see the notes after them.", "structure": {"cell": {"a": 5.173, "b": 6.716, "c": 9.555, "beta": 89.17}, "sites": [["Sn", "1a", 0.1983, 0, -0.0249], ["Sb", "1a", 0.0121, 0, 0.4665], ["Sb", "1b", 0.6971, 0.5, 0.1516], ["Sb", "1b", 0.4996, 0.5, 0.6473], ["P", "1a", 0.6606, 0, 0.1959], ["P", "1a", 0.5392, 0, 0.6928], ["P", "1b", 0.1428, 0.5, 0.9178], ["P", "1b", 0.0432, 0.5, 0.4196], ["O", "1a", 0.3693, 0, 0.1644], ["O", "1a", 0.5357, 0, 0.8537], ["O", "1a", 0.6727, 0, 0.3572], ["O", "1a", 0.8318, 0, 0.6525], ["O", "1b", 0.334, 0.5, 0.4583], ["O", "1b", 0.8511, 0.5, 0.9588], ["O", "1b", 1.0407, 0.5, 0.2571], ["O", "1b", 1.1512, 0.5, 0.7562], ["O", "2c", 0.2791, 0.3168, 0.9772], ["O", "2c", 0.4005, 0.1827, 0.6339], ["O", "2c", 0.801, 0.182, 0.1331], ["O", "2c", 0.9034, 0.317, 0.4778]], "relaxed_in": "r²SCAN", "starting_structure": "a calculated one from the Alexandria database"}, "values": {"magnetic_order": "antiferromagnetic", "kind_of_order_is_decided_in_this_method": true, "net_moment_μB_per_formula_unit": 0.0, "site_moments_μB": {"Sn": [0.11, -0.11], "O1": [0.02, -0.02], "O2": [0.05, -0.05], "O9": [0.07, -0.07], "O11": [0.02, -0.02]}, "list_of_orders": [{"order": "the ground state's order (spins opposed in all of the O9–O9 pairs at 2.46 Å and all of the Sn–Sn pairs at 5.17 Å)", "energy_meV_per_magnetic_atom": -10.8}, {"order": "spins opposed in all of the O9–O9 pairs at 2.46 Å, all of the O2–O9 pairs at 4.92 Å, none of the Sn–Sn pairs at 5.17 Å and none of the O2–Sn pairs at 8.60 Å", "energy_meV_per_magnetic_atom": -7.8}, {"order": "spins opposed in all of the O9–O9 pairs at 2.46 Å, all of the O2–O9 pairs at 4.92 Å, none of the Sn–Sn pairs at 5.17 Å and all of the O2–Sn pairs at 8.60 Å", "energy_meV_per_magnetic_atom": -7.8}, {"order": "parallel spins", "energy_meV_per_magnetic_atom": 0}]}, "ground_state": {"method": "r²SCAN", "program": "dft", "energy_above_hull_meV_per_atom": 55}, "notes_on_the_results": {"notes": ["By their coarse meshes of k-points, the list's energies can be several meV off.", "The crystal's relaxation moved far from the starting structure.", "Spins are parallel out to 2.17 Å, and opposed in all of the O9–O9 pairs at 2.46 Å. Each spin is spread over several atoms or lies between them. The spin density's absolute value adds up to 0.97 μB per formula unit, and the moments within atomic spheres, without their signs, to 0.36. The state that counts as parallel spins has a net moment of 1.00 μB per formula unit.", "This is the lowest state found from 23 collinear starts. The list's distances and energies, per magnetic atom, are from rougher runs with fewer k-points, on the structure relaxed from parallel spins. With the full k-points, and relaxed only where that promised a gain, this state lies 11.0 meV per magnetic atom below parallel spins. Relaxing this order promised next to no gain, so its structure is the one to which the parallel start relaxed. The list leaves out the starts that lost their opposed spins, or that were compared only on other k-points, and some higher states. The atoms that count as magnetic here are all of the Sn and 1/8 of the O.", "Where a spin is spread over several atoms, as here, the gap in r²SCAN was typically about half of HSE06's in our tests."]}}